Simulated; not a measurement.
{"formula": "La2Rh4ZnSi3", "space_group": "P-4m2", "property": "orbital make-up of the electronic states", "method": {"name": "r²SCAN, with Löwdin's projections of the states", "program": "our DFT code", "known_error": "In our tests on 61 crystals, our DFT code and VASP agreed within 0.05 eV on a centre and 1 point on a share nine times in ten, but another choice of orbitals often changes a share by 10 to 60% of itself, and typically moves a centre by 0.1 eV, or by 0.3 for an early metal's d and 0.7 for a metal's p."}, "notes": ["Our DFT code projects the states on free atoms' orbitals, made orthogonal by Löwdin's method, and our own script averages over energy, so counts and shares are approximate.", "A shell's centre is the mean energy of the middle 80% of its filled states, over all its element's atoms, and its marks are the means around their 10% and 90% points. Its count includes its share of the bonds, so a formally empty shell has one too.", "In our tests against measurement (in arXiv:1505.05245 and arXiv:2007.11150), r²SCAN put the d states of Zn and Cd 1.6 to 3.2 eV too high.", "Energies are from the Fermi level, and states are counted down to −12 eV, or −17 for La 5d, Zn 3d and Si 3p. A shell may have gaps between its marks, so its centre is a mean and needn't be a level. Weight in a distant band can pull a mark far out, and the centre too.", "Densities of states are of both spins, and are converged to about 5%, except beside narrow peaks and in dips. Those at the Fermi level are averaged over about 0.1 eV, so beside a steep edge they take in its tail.", "The rest of the states lies in shells that aren't named, such as most elements' outer s, or in no orbital, as between the atoms. Most metals' empty p shells aren't projected on, so their neighbours' counts and shares take in part of that weight.", "The d shell of La is wide enough to take in part of the neighbours' states, so its weight in the filled states and at the Fermi level can be too high.", "The f shell of La is empty in the free atom, so its count is mixed in from other states, and its weight in the filled states and at the Fermi level depends much on the projection."], "values": {"filled_shells": {"La 5d": {"electrons_per_atom": 2.2, "centre_eV": -2.88, "lower_mark_eV": -7.4, "upper_mark_eV": -0.3}, "La 4f": {"electrons_per_atom": 0.2, "centre_eV": -2.09, "lower_mark_eV": -5.1, "upper_mark_eV": -0.2}, "Rh 4d": {"electrons_per_atom": 8.4, "centre_eV": -2.96, "lower_mark_eV": -5.0, "upper_mark_eV": -1.5}, "Zn 3d": {"electrons_per_atom": 9.9, "centre_eV": -7.45, "lower_mark_eV": -7.5, "upper_mark_eV": -7.0}, "Si 3p": {"electrons_per_atom": 2.8, "centre_eV": -3.54, "lower_mark_eV": -5.9, "upper_mark_eV": -0.7}}, "states_at_the_fermi_level_per_eV_per_atom": 0.64, "mean_states_per_eV_per_atom_in_ranges_from_the_fermi_level": {"−1.5 to 0 eV": 0.48, "−0.3 to 0 eV": 0.56, "0 to 0.3 eV": 0.62, "0 to 1.5 eV": 0.55}, "shares_at_the_fermi_level_percent": {"Rh 4d": 31, "La 5d": 28, "Si 3p": 27, "La 4f": 3, "the rest": 11}, "states_at_the_fermi_level_per_eV_per_atom_of_its_element": {"La 5d": 0.9, "La 4f": 0.099, "Rh 4d": 0.49, "Zn 3d": 0.02, "Si 3p": 0.58}}, "structure": {"cell": {"a": 4.203, "c": 10.022}, "sites": [["La", "2g", 0, 0.5, 0.2544], ["Rh", "1a", 0, 0, 0], ["Rh", "1b", 0.5, 0.5, 0], ["Rh", "2g", 0, 0.5, 0.6344], ["Zn", "1c", 0.5, 0.5, 0.5], ["Si", "1d", 0, 0, 0.5], ["Si", "2g", 0, 0.5, 0.8768]], "relaxed_in": "r²SCAN", "starting_structure": "a calculated one from the Alexandria database"}, "ground_state": {"method": "r²SCAN", "program": "our DFT code", "energy_above_hull_meV_per_atom": 38, "magnetic_order": "none"}, "notes_on_the_results": {"notes": ["Within 1.5 eV of the Fermi level the density of states, per eV and atom and averaged over about 0.1 eV, is highest (0.73) at +0.80 eV. Within 1.5 eV of the Fermi level it is lowest (0.33) at +1.40 eV."]}, "run_times": {"this_property": ["Our DFT code, r²SCAN single point with density of states (10 atoms, 324 k-points, 1,792-point k-mesh for the density of states): 27 s on 16 vCPUs (AMD EPYC)."]}}